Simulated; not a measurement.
{"formula": "Ba2B2O5", "space_group": "P2_1/c", "property": "phonon spectrum", "method": {"name": "harmonic phonons by finite displacements in r²SCAN", "program": "The DFT code for the forces and phonopy 4.13 for the interpolation, with our own scripts for the force constants and sums", "known_error": "In our tests of r²SCAN on insulators without moments, the highest optical frequency at Γ, without any longitudinal shift, was typically 1.3% from the measured one (91 crystals) and the entropy at 298 K 1.2% (62), with nine in ten within about 6 and 4%, but one soft polar mode was 30% too low."}, "notes": ["The force constants are from frozen waves at 8 distinct wavevectors, on a superlattice that is at least 11 Å across.", "The LO–TO splitting is from Born charges and ε∞ found by perturbation theory with r²SCAN.", "The optical frequencies at Γ are without the shift of the longitudinal modes.", "The sums over the modes are given whether or not the crystal survives to each temperature, and leave out anharmonicity and thermal expansion.", "An instability between the calculated wavevectors could be missed, as could a weak one to a uniform strain.", "The Debye temperature is that of a Debye spectrum with the same mean frequency, and can lie far from the usual one, which rests on the sound waves.", "The dispersion's lines are in the reciprocal axes of the conventional cell, and run from Γ up to the wave that doubles the primitive cell. A point with * is interpolated, which is least sure for the lowest branches, and can make a real mode imaginary. At ζ = 0 the longitudinal modes have their shift for that direction. Only the lowest and the highest modes are listed, and … stands for the rest.", "Wavevectors q are in the reciprocal axes of the conventional cell.", "The remaining notes are on the crystal's structure and ground state.", "The gap in r²SCAN is typically 20 to 30% too narrow, by our tests."], "structure": {"cell": {"a": 8.467, "b": 5.517, "c": 12.229, "beta": 92.04}, "sites": [["Ba", "4e", 0.1164, 0.0337, 0.3661], ["Ba", "4e", 0.3793, 0.5761, 0.1531], ["B", "4e", 0.1604, 0.0334, 0.079], ["B", "4e", 0.3354, 0.5598, 0.4048], ["O", "4e", 0.1056, 0.6103, 0.6598], ["O", "4e", 0.1483, 0.2222, 0.5731], ["O", "4e", 0.2433, 0.6033, 0.4982], ["O", "4e", 0.3555, 0.1615, 0.8603], ["O", "4e", 0.3904, 0.7329, 0.8586]], "relaxed_in": "r²SCAN", "starting_structure": "a calculated one from the Materials Project"}, "values": {"has_imaginary_modes": false, "highest_frequency_cm-1": 1471, "optical_frequencies_at_gamma_cm-1": [42, 46, 54, 56, 56, 64, 72, 76, 79, 82, 86, 87, 88, 88, 95, 98, 110, 120, 127, 131, 138, 139, 140, 143, 144, 149, 150, 154, 155, 156, 159, 159, 164, 164, 171, 181, 182, 182, 191, 191, 191, 194, 199, 203, 205, 206, 206, 211, 212, 212, 226, 231, 236, 244, 253, 275, 281, 414, 415, 431, 432, 439, 444, 444, 451, 607, 608, 609, 612, 634, 636, 637, 642, 725, 726, 735, 736, 741, 742, 756, 756, 773, 777, 779, 780, 1001, 1001, 1001, 1002, 1103, 1103, 1111, 1168, 1217, 1219, 1222, 1240, 1329, 1338, 1341, 1342, 1348, 1354, 1357, 1364], "highest_longitudinal_frequency_at_gamma_cm-1": 1471, "frequencies_at_zone_boundary_cm-1": {"q = (0, 0, 1/2)": [24, 24, 30, 30, 53, 53, 61, 61, 69, 69, 75, 75, 81, 81, 87, 87, 88, 88, 103, 103, 124, 124, 132, 132, 143, 143, 147, 147, 151, 151, 156, 156, 156, 156, 163, 163, 173, 173, 181, 181, 188, 188, 193, 193, 200, 200, 202, 202, 208, 208, 219, 219, 230, 230, 233, 233, 258, 258, 277, 277, 424, 424, 426, 426, 442, 442, 446, 446, 608, 608, 617, 617, 635, 635, 640, 640, 727, 727, 736, 736, 742, 742, 756, 756, 777, 777, 779, 779, 1002, 1002, 1002, 1002, 1107, 1107, 1170, 1170, 1218, 1218, 1237, 1237, 1334, 1334, 1341, 1341, 1351, 1351, 1368, 1368], "q = (1/2, 0, 1/2)": [40, 40, 46, 46, 52, 52, 54, 54, 73, 73, 79, 79, 87, 87, 93, 93, 98, 98, 110, 110, 112, 112, 116, 116, 138, 138, 142, 142, 144, 144, 157, 157, 160, 160, 163, 163, 172, 172, 177, 177, 184, 184, 190, 190, 196, 196, 202, 202, 210, 210, 219, 219, 223, 223, 246, 246, 265, 265, 288, 288, 424, 424, 428, 428, 441, 441, 446, 446, 608, 608, 614, 614, 637, 637, 638, 638, 726, 726, 736, 736, 750, 750, 756, 756, 776, 776, 779, 779, 1001, 1001, 1002, 1002, 1102, 1102, 1146, 1146, 1218, 1218, 1241, 1241, 1335, 1335, 1338, 1338, 1354, 1354, 1361, 1361], "q = (1/2, 0, 0)": [43, 44, 47, 48, 52, 55, 56, 63, 65, 69, 70, 78, 80, 88, 89, 89, 103, 104, 105, 108, 113, 116, 118, 119, 138, 141, 144, 145, 145, 147, 149, 150, 159, 164, 167, 168, 169, 174, 176, 177, 182, 183, 184, 189, 194, 196, 199, 205, 209, 209, 217, 222, 226, 230, 232, 264, 264, 269, 280, 293, 414, 417, 430, 432, 440, 442, 443, 452, 609, 610, 610, 613, 636, 636, 639, 640, 724, 730, 734, 739, 751, 752, 753, 753, 775, 777, 777, 781, 1001, 1001, 1002, 1003, 1118, 1118, 1126, 1134, 1218, 1219, 1227, 1246, 1331, 1334, 1341, 1342, 1353, 1354, 1354, 1363], "q = (0, 1/2, 0)": [49, 49, 55, 55, 62, 62, 64, 64, 71, 71, 75, 75, 87, 87, 93, 93, 101, 101, 118, 118, 119, 119, 125, 125, 141, 141, 145, 145, 150, 150, 152, 152, 157, 157, 164, 164, 176, 176, 186, 186, 187, 187, 197, 197, 201, 201, 207, 207, 217, 217, 225, 225, 226, 226, 245, 245, 258, 258, 285, 285, 416, 416, 421, 421, 442, 442, 448, 448, 607, 607, 611, 611, 638, 638, 640, 640, 724, 724, 734, 734, 742, 742, 753, 753, 774, 774, 779, 779, 1000, 1000, 1000, 1000, 1100, 1100, 1107, 1107, 1218, 1218, 1222, 1222, 1347, 1347, 1355, 1355, 1374, 1374, 1444, 1444], "q = (0, 1/2, 1/2)": [51, 51, 58, 58, 64, 64, 65, 65, 67, 67, 73, 73, 77, 77, 97, 97, 103, 103, 116, 116, 122, 122, 124, 124, 140, 140, 144, 144, 151, 151, 151, 151, 157, 157, 163, 163, 177, 177, 185, 185, 189, 189, 198, 198, 201, 201, 206, 206, 217, 217, 221, 221, 228, 228, 248, 248, 260, 260, 282, 282, 415, 415, 419, 419, 444, 444, 449, 449, 608, 608, 610, 610, 638, 638, 640, 640, 724, 724, 734, 734, 742, 742, 753, 753, 774, 774, 778, 778, 1000, 1000, 1000, 1000, 1103, 1103, 1104, 1104, 1220, 1220, 1221, 1221, 1347, 1347, 1354, 1354, 1376, 1376, 1443, 1443], "q = (1/2, 1/2, 0)": [54, 54, 60, 60, 63, 63, 70, 70, 81, 81, 82, 82, 94, 94, 96, 96, 99, 99, 104, 104, 114, 114, 120, 120, 141, 141, 142, 142, 149, 149, 154, 154, 157, 157, 165, 165, 178, 178, 188, 188, 191, 191, 196, 196, 202, 202, 205, 205, 212, 212, 225, 225, 234, 234, 247, 247, 262, 262, 275, 275, 416, 416, 418, 418, 444, 444, 449, 449, 608, 608, 610, 610, 639, 639, 640, 640, 724, 724, 734, 734, 747, 747, 748, 748, 775, 775, 778, 778, 1000, 1000, 1000, 1000, 1100, 1100, 1107, 1107, 1219, 1219, 1223, 1223, 1351, 1351, 1361, 1361, 1391, 1391, 1408, 1408], "q = (1/2, 1/2, 1/2)": [57, 57, 59, 59, 66, 66, 67, 67, 85, 85, 87, 87, 90, 90, 91, 91, 97, 97, 107, 107, 114, 114, 118, 118, 141, 141, 143, 143, 146, 146, 156, 156, 159, 159, 164, 164, 180, 180, 184, 184, 192, 192, 195, 195, 202, 202, 206, 206, 215, 215, 223, 223, 237, 237, 247, 247, 260, 260, 272, 272, 418, 418, 419, 419, 443, 443, 447, 447, 609, 609, 609, 609, 639, 639, 640, 640, 724, 724, 734, 734, 747, 747, 748, 748, 776, 776, 777, 777, 1000, 1000, 1000, 1000, 1102, 1102, 1105, 1105, 1220, 1220, 1221, 1221, 1351, 1351, 1360, 1360, 1398, 1398, 1402, 1402]}, "dispersion_cm-1": {"(ζ, 0, 0)": {"ζ = 0": [0, 0, 0, 42, 46, 54, 56, 56, 64, 72, 76, 79, 82, 86, 87, 88, 88, "…", 1342, 1348, 1354, 1358, 1364], "ζ = 1/4*": [22, 24, 44, 48, 49, 51, 56, 64, 64, 69, 73, 76, 82, 83, 84, "…", 1342, 1350, 1353, 1357, 1363], "ζ = 1/2": [43, 44, 47, 48, 52, 55, 57, 63, 65, 69, 70, 78, 80, 88, 89, "…", 1342, 1353, 1354, 1354, 1363]}, "(0, ζ, 0)": {"ζ = 0": [0, 0, 0, 42, 46, 54, 56, 56, 64, 72, 76, 79, 83, 87, 87, 88, 88, "…", 1345, 1348, 1354, 1357, 1471], "ζ = 1/4*": [28, 39, 53, 55, 56, 59, 65, 66, 70, 73, 74, 79, 83, 83, 88, "…", 1353, 1356, 1361, 1399, 1465], "ζ = 1/2": [49, 49, 55, 55, 62, 62, 64, 64, 71, 71, 75, 75, 87, 87, 93, 93, 101, 101, 118, 118, 119, 119, 125, 125, 141, 141, 145, 145, 150, 150, "…", 1223, 1223, 1347, 1347, 1355, 1355, 1374, 1374, 1444, 1444]}, "(0, 0, ζ)": {"ζ = 0": [0, 0, 0, 42, 46, 54, 56, 56, 64, 72, 76, 79, 82, 86, 87, 88, 88, "…", 1342, 1348, 1354, 1364, 1371], "ζ = 1/4*": [13, 15, 30, 37, 43, 51, 59, 62, 65, 72, 75, 78, 82, 84, 86, "…", 1342, 1349, 1353, 1365, 1370], "ζ = 1/2": [24, 24, 30, 30, 53, 53, 61, 61, 69, 69, 75, 75, 81, 81, 87, 87, 88, 88, 103, 103, 124, 124, 132, 132, 143, 143, 147, 147, 151, 151, "…", 1237, 1237, 1334, 1334, 1341, 1341, 1351, 1351, 1368, 1368]}}, "density_of_states": {"bin_width_cm-1": 100, "percent_of_modes": [16, 26, 14, 0, 7, 0, 7, 11, 0, 1, 3, 3, 4, 6, 1]}, "mean_frequency_cm-1": 470, "mean_frequency_by_element_cm-1": {"Ba": 101, "B": 882, "O": 452}, "debye_temperature_of_the_mean_frequency_K": 901, "widest_gap_cm-1": 219, "branch_groups": [{"branches": 60, "range_cm-1": [0, 298], "kinetic_energy_percent": {"O": 54, "Ba": 40}}, {"branches": 4, "range_cm-1": [411, 433], "kinetic_energy_percent": {"O": 91}}, {"branches": 4, "range_cm-1": [439, 453], "kinetic_energy_percent": {"O": 85, "B": 15}}, {"branches": 4, "range_cm-1": [606, 624], "kinetic_energy_percent": {"O": 82, "B": 18}}, {"branches": 4, "range_cm-1": [634, 644], "kinetic_energy_percent": {"O": 91}}, {"branches": 8, "range_cm-1": [724, 757], "kinetic_energy_percent": {"B": 80, "O": 20}}, {"branches": 4, "range_cm-1": [771, 781], "kinetic_energy_percent": {"O": 78, "B": 22}}, {"branches": 4, "range_cm-1": [1000, 1003], "kinetic_energy_percent": {"O": 97}}, {"branches": 4, "range_cm-1": [1098, 1188], "kinetic_energy_percent": {"B": 58, "O": 42}}, {"branches": 4, "range_cm-1": [1216, 1248], "kinetic_energy_percent": {"B": 67, "O": 33}}, {"branches": 8, "range_cm-1": [1329, 1471], "kinetic_energy_percent": {"B": 74, "O": 26}}], "zero_point_energy_meV_per_atom": 87.4, "vibrational_free_energy_meV_per_atom": {"50 K": 87, "100 K": 84, "200 K": 72, "298 K": 53, "600 K": -39, "1000 K": -211}, "vibrational_entropy_J_per_K_mol_atoms": {"50 K": 2.6, "100 K": 7.5, "200 K": 15.8, "298 K": 22.0, "600 K": 35.4, "1000 K": 47.0}, "isochoric_heat_capacity_J_per_K_mol_atoms": {"50 K": 4.7, "100 K": 9.6, "200 K": 14.2, "298 K": 16.9, "600 K": 21.4, "1000 K": 23.4}, "isochoric_specific_heat_at_298_K_J_per_g_K": 0.404, "mean_on_site_force_constant_N_per_m": {"Ba": 105, "B": 605, "O": 311}, "rms_displacement_along_one_axis_at_298_K_Å": {"Ba": 0.1, "B": 0.098, "O": 0.12}, "rms_displacement_along_one_axis_at_0_K_Å": {"Ba": 0.039, "B": 0.056, "O": 0.066}, "rms_displacement_by_axis_at_298_K_Å": {"Ba": {"a": 0.094, "b": 0.1, "c": 0.106}, "B": {"a": 0.101, "b": 0.091, "c": 0.101}, "O": {"a": 0.13, "b": 0.102, "c": 0.125}}}, "ground_state": {"method": "r²SCAN", "program": "dft", "energy_above_hull_meV_per_atom": 4, "magnetic_order": "none"}, "notes_on_the_results": {"notes": ["The zone's boundary is listed only where a wave doubles the cell. The softest mode there has 75% of its kinetic energy on Ba and 21% on O."]}, "run_times": {"this_property": ["r²SCAN single point, 247 runs: from 11 s (36 atoms, 32 k-points) to 47 s (72 atoms, 16 k-points) on 16 vCPUs, summing to 1.7 h.", "r²SCAN DFPT permittivity and Born charges with their ground state (36 atoms, 18 k-points, further k-points of its own for the field's response): 33 s on 16 vCPUs (AMD EPYC).", "phonopy, phonon spectrum and thermal properties from given force constants (36 atoms): 10 s on 4 vCPUs (AMD EPYC).", "phonopy, phonon density of states from given force constants (36 atoms): 4 s on 4 vCPUs (AMD EPYC).", "phonopy, phonon dispersion from given force constants (36 atoms): 2 s on 4 vCPUs (AMD EPYC).", "Together these used 27 vCPU-hours."]}}